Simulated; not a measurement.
{"formula": "YMo2Fe2", "space_group": "I4/mmm", "property": "magnetic ordering temperature, exchange couplings and magnons", "method": {"name": "r²SCAN linear response, with a classical Monte Carlo", "program": "The DFT code and UppASD 6.0.2"}, "notes": ["The spins are turned slightly, with all the electrons free to relax, and the energy is mapped on E = −Σ J e·e over pairs of unit vectors, so a positive J favours parallel spins.", "The model leaves out anisotropy, which can hold a collinear order against a small gain.", "The Curie–Weiss temperature is much rougher than an ordering temperature, and can have the wrong sign where couplings compete.", "A coupling's neighbours are the number of such pairs that an atom of its first site has, on average.", "The remaining notes are on the crystal's structure and ground state.", "r²SCAN puts the magnetic metals Cr, Fe and Co too low in energy beside many of their compounds, so one that has been made can seem unstable, most of all where that element is among its competing phases.", "r²SCAN can give a metal moments that are too large, or that the real one lacks, and can choose the wrong order."], "caution": "Some of these results are doubtful; see the notes after them.", "values": {"neel_temperature_K": null, "mean_field_temperature_K": null, "curie_weiss_temperature_K": -300, "model_keeps_the_order": false, "magnon_bandwidth_meV": null, "mean_spins_by_hirshfeld_partitioning_μB": {"Fe": 1.2}, "chief_couplings": [{"pair": "Fe–Fe", "distance_Å": 2.43, "neighbours": 1, "spins": "opposed", "J_meV": -26.1}, {"pair": "Fe–Fe", "distance_Å": 3.83, "neighbours": 4, "spins": "opposed", "J_meV": -10.5}, {"pair": "Fe–Fe", "distance_Å": 4.15, "neighbours": 4, "spins": "parallel", "J_meV": -8.7}, {"pair": "Fe–Fe", "distance_Å": 4.81, "neighbours": 4, "spins": "opposed", "J_meV": -3.8}, {"pair": "Fe–Fe", "distance_Å": 5.71, "neighbours": 8, "spins": "parallel", "J_meV": 2.6}, {"pair": "Fe–Fe", "distance_Å": 7.36, "neighbours": 1, "spins": "opposed", "J_meV": 10.6}]}, "structure": {"cell": {"a": 4.153, "c": 9.798}, "sites": [["Y", "2a", 0, 0, 0], ["Mo", "4d", 0, 0.5, 0.25], ["Fe", "4e", 0, 0, 0.3757]], "relaxed_in": "r²SCAN", "starting_structure": "a calculated one from the Alexandria database"}, "ground_state": {"method": "r²SCAN", "program": "dft", "energy_above_hull_meV_per_atom": 279, "magnetic_order": "antiferromagnetic"}, "notes_on_the_results": {"notes": ["The state that began with all its spins parallel has lost its moments, and lies 16 meV per spin above this order in r²SCAN, which is far less than parallel spins do in the model. So its spins don't follow the model, and none of these values can be relied on.", "In this calculation it is a metal. The spins of Fe are given the atoms' own moments, by Hirshfeld's partitioning, since the DFT code's figure for the moment that turns with each is much smaller, or of the other sign. The magnons depend on that choice, and are rough.", "All of one atom's couplings add up to: Fe +50.3 meV. In such a sum each counts as positive where it favours this order. The model fades them out between 12 and 24 Å, and each sum is of the faded ones, though the chief couplings are given whole. In the model, parallel spins lie 64 meV per spin above this order, with the structure held.", "Cooled in UppASD, the model ends in a spiral or canted state, 7.9 meV per spin below this order. That gain is 23.8% of the cooled state's energy. In that state the Fe–Fe pairs at 3.83 Å that are opposed in this order have a mean cosine of 0.00, and the Fe–Fe pairs at 4.15 Å that are parallel in this order have a mean cosine of −1.00.", "In a classical Monte Carlo (UppASD) the cooled state orders at 143 K, against 255 K in mean field. Since that state isn't the collinear order that was calculated, neither of its temperatures is given as a value. Couplings from small turns may not hold so far from the calculated order, so they suggest only that turning some spins would lower it. Moments this small change their size as they turn, which the model leaves out, so the temperatures may be wrong by a factor of two or more.", "The response is on a k-mesh of 1,125 points, with a smearing of 0.1 eV.", "A metal's distant couplings converge slowly. In our test on 142 metals of up to 16 atoms, by the force theorem, a k-mesh 1.5 times as fine, with the couplings faded out by 36 Å, changed the mean-field temperature by a median 1%. It changed those stiffnesses and magnon speeds that we would give as values by a median 3%, and one in ten by over 14%, and it reversed the order's stability against small turns in 9 of the metals."]}, "run_times": {"this_property": ["r²SCAN single point (5 atoms, 200 k-points, spin-polarised, light settings): 8 s on 4 vCPUs (Intel Xeon).", "r²SCAN single point with exchange couplings (5 atoms, 1,125 k-points, spin-polarised): 11 min on 8 vCPUs (Intel Xeon).", "UppASD, classical Heisenberg Monte Carlo temperature scan with the model's ground state (2 spins and 1,365 couplings per cell, supercells of some thousands of spins): 6.5 min on 4 vCPUs (AMD EPYC).", "Together these used 1.9 vCPU-hours."]}}